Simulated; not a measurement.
{"formula": "CuI", "space_group": "F-43m", "property": "the cohesive energy, and the share of it that comes from correlation", "method": {"name": "AFQMC on cohesion, starting from the crystal as relaxed in r²SCAN+rVV10", "program": "Our DFT code; VASP 6.6.1", "as_run": ["Our DFT code calculated the energy by auxiliary-field quantum Monte Carlo (AFQMC) for the structure that r²SCAN+rVV10 relaxed, in a supercell of 8 atoms at one k-point, with a basis made from PBEsol's orbitals. VASP carried it to the infinite crystal by the random-phase approximation (RPA) on Hartree–Fock orbitals."], "by_quantity": ["cohesive energy: AFQMC"], "in_general": "Auxiliary-field quantum Monte Carlo (AFQMC), without a constraint, in a supercell of up to 168 electrons, carried to the infinite crystal by Hartree–Fock and the random-phase approximation (RPA). It leaves out vibrations and spin–orbit coupling. Our DFT code does the random walk, with harder atomic datasets than a ground state's, at their own cutoff. VASP gives Hartree–Fock and the RPA. Our own scripts choose the supercells, extrapolate in the basis and the k-mesh, and add the parts.", "caveats": ["The error is judged from tests against measurements, the walk's noise and the supercell's shape."]}, "notes": ["Our DFT code calculated the energy by auxiliary-field quantum Monte Carlo (AFQMC) for the structure that r²SCAN+rVV10 relaxed, in a supercell of 8 atoms at one k-point, with a basis made from PBEsol's orbitals. VASP carried it to the infinite crystal by the random-phase approximation (RPA) on Hartree–Fock orbitals.", "All of these leave out spin–orbit coupling, which lowers a free atom of I. That would make a measured cohesive energy lower by up to 0.15 eV per atom, which the error doesn't include.", "The error is judged from tests against measurements, the walk's noise and the supercell's shape. Much of it cancels between two forms of one formula, whose corrections have differed by about 0.02 eV per atom in our runs. The walk had 234 orbitals, and was carried to a complete basis by walking with more for each electron in a cell of 2 atoms."], "structure": {"cell": {"a": 5.981}, "sites": [["Cu", "4a", 0, 0, 0], ["I", "4c", 0.25, 0.25, 0.25]], "relaxed_in": "r²SCAN+rVV10", "starting_structure": "a measured one from the Crystallography Open Database"}, "values": {"cohesive_energy_by_AFQMC_in_eV_per_atom": 2.84, "correction_by_AFQMC_to_the_cohesive_energy_in_eV_per_atom": -0.12, "share_of_the_cohesive_energy_that_comes_from_correlation_in_%": 51}, "notes_on_the_results": {"notes": ["Cohesive energy by AFQMC: 2.84 ± 0.06 eV per atom, from free atoms that are calculated in the same way, without zero-point motion.", "r²SCAN+rVV10 itself gives 2.96 eV per atom, so the correction by AFQMC is −0.12 ± 0.06.", "On the same structure, Hartree–Fock gives 1.39 eV per atom, and with the RPA's correlation on its orbitals it gives 2.38. The walk adds 0.46 to that, since the RPA overstates the free atoms' correlation more than the crystal's. So correlation gives 51 ± 1% of the cohesive energy."], "on_the_method": {"uncertainty_of_the_calculation": {"cohesive energy": "0.06 eV per atom"}}}, "run_times": {"this_calculation": ["Our DFT code, PBEsol ground state (2 atoms, 80 k-points): 2 s on 4 vCPUs (Intel Xeon).", "Our DFT code, free-projection AFQMC energy with its PBEsol orbitals (8 atoms, 1 k-point, 72 correlated electrons, 234 orbitals, statistical error of 2.0 meV per atom): 13 min on 32 vCPUs (Intel Xeon).", "Our DFT code, free-projection AFQMC energy with its PBEsol orbitals, 3 runs (2 atoms, 1 k-point, 18 correlated electrons): from 22 s (59 orbitals, statistical error of 4.2 meV per atom) to 14 min (207 orbitals, statistical error of 4.1 meV per atom) on 16 vCPUs (Intel Xeon), summing to 16 min."]}}